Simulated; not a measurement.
{"formula": "Lu5GaS9", "space_group": "P-1", "property": "band gap under pressure", "method": {"name": "r²SCAN, from cells of slightly less and more volume with the shape and atoms relaxed, at 0 K", "program": "dft", "known_error": "In our tests of r²SCAN on nine mostly stiff crystals without moments, the gap's dE/d ln V was on average 1.0 eV from the measured one and its dE/dP 7 meV per GPa, though a soft crystal's error per GPa can be many times that."}, "notes": ["The remaining notes are on the crystal's structure and ground state.", "The gap in r²SCAN is typically 20 to 30% too narrow, by our tests."], "structure": {"cell": {"a": 7.745, "b": 10.045, "c": 10.147, "alpha": 106.29, "beta": 100.27, "gamma": 101.86}, "sites": [["Lu", "2i", 0.0358, 0.1891, 0.4565], ["Lu", "2i", 0.1375, 0.8537, 0.2227], ["Lu", "2i", 0.2486, 0.4896, 0.0101], ["Lu", "2i", 0.3097, 0.8218, 0.8782], ["Lu", "2i", 0.361, 0.1575, 0.7668], ["Ga", "2i", 0.3772, 0.5978, 0.4747], ["S", "2i", 0.0484, 0.6678, 0.9572], ["S", "2i", 0.0869, 0.9819, 0.8147], ["S", "2i", 0.1396, 0.3217, 0.7359], ["S", "2i", 0.1884, 0.6634, 0.6097], ["S", "2i", 0.2324, 0.0038, 0.4942], ["S", "2i", 0.3258, 0.3508, 0.3996], ["S", "2i", 0.3493, 0.6766, 0.2794], ["S", "2i", 0.418, 0.9923, 0.1545], ["S", "2i", 0.4801, 0.3338, 0.0393]], "relaxed_in": "r²SCAN", "starting_structure": "a measured one from the Crystallography Open Database"}, "values": {"gap_slope_with_pressure_meV_per_GPa": -77.3, "gap_slope_with_log_volume_eV": 4.19, "least_direct_gap_slope_with_log_volume_eV": 4.17, "hydrostatic_bulk_modulus_GPa": 54.2}, "ground_state": {"method": "r²SCAN", "program": "dft", "energy_above_hull_meV_per_atom": 0, "band_gap_eV": 2.16, "magnetic_order": "none"}, "notes_on_the_results": {"notes": ["With 2% less and more volume (steps of 0.02 in ln V), and the shape and atoms relaxed, the pressure changes by +1.12 and −1.04 GPa, which is a bulk modulus of 54.2 GPa. Each 1% of volume changes a by 0.33%, b by 0.31% and c by 0.38%, and the angles too.", "The r²SCAN gap changes by −87 meV when squeezed and by +80 meV when stretched, so dE/d ln V is 4.19 eV and dE/dP is −77.3 meV per GPa.", "The least direct gap changes by −87 meV when squeezed and by +80 meV when stretched, so its dE/d ln V is 4.17 eV and its dE/dP is −76.9 meV per GPa."]}, "run_times": {"this_property": ["r²SCAN relaxation in a fixed cell, 9 runs (30 atoms, 60 k-points): from 96 s (3 steps) to 3.0 min (5 steps) on 16 vCPUs (Intel Xeon), summing to 21 min.", "r²SCAN single point with band energies, 3 runs (30 atoms, 12 k-points, bands at 64 k-points): 52 to 65 s each on 16 vCPUs (Intel Xeon), summing to 2.8 min.", "Together these used 6.3 vCPU-hours."]}}